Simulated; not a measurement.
{"formula": "Ba5SrO6", "space_group": "C2/m", "property": "point defect", "of": {"defect": "La on Ba's site", "site": ["Ba", "4g", 0, 0.3355, 0]}, "method": {"name": "r²SCAN supercell at one k-point, searched from several starting structures in PBEsol, relaxed in VASP, given its energies by single points in our DFT code, corrected for its size, and set against HSE06's band edges", "program": "VASP 6.6.1 for the supercells' structures, with our DFT code for their energies, our DFT code for the band edges and the permittivity, and pydefect 0.10.1 for the correction", "known_error": "Twenty donors' levels were 0.15 eV from measured ones on average, but the seven deeper than 0.1 eV were 0.4 off and the worst 1.4; formation energies were 0.5 eV off for Schottky and Frenkel pairs, nearly all in halides, and a like calculation of neutral oxygen vacancies was 0.8 eV off. All those tests but the oxygen vacancies' had VASP's energies for the supercells, and not our DFT code's. The cells weren't relaxed again in our DFT code, which would usually change the energies only slightly."}, "notes": ["Charges from +1 to −1 were calculated, in a supercell of 48 atoms whose images lie 10.3 Å apart. There, at one mean-value k-point, away from Γ, VASP relaxed twelve defect structures with PBEsol, and then, with r²SCAN, the best at each charge that the defect held. A relaxation stops, often at its first step in the second functional, once it is predicted to gain under 4 meV more in the first or 8 meV in the second, and that gain is counted. One that runs out of steps may have up to 50 meV left. The size correction (after Kumagai and Oba) uses a static permittivity of 47 to 50 by axis. Of three sites it is on the one that is lowest at a charge of +1, by 0.02 and 0.03 eV in PBEsol. Its other charges were started only there, and on another site its levels may differ.", "The remaining notes are on the crystal's structure and ground state.", "The gap in r²SCAN is typically 20 to 30% too narrow, by our tests."], "caution": "Some of these results are doubtful; see the notes after them.", "values": {"host_band_gap_eV": 3.48, "stable_charges": [1, 0], "further_charges_may_be_stable": true, "transition_levels": [{"charges": "+1/0", "above_valence_band_eV": 3.48, "below_conduction_band_eV": 0.0, "kind": "shallow donor"}], "formation_energy_with_fermi_level_at_valence_band_top_eV": {"+1": -3.38, "0": 0.09}, "formation_energy_with_fermi_level_in_mid_gap_eV": -1.64, "growth_for_these_energies": {"favours_the_defect": "most", "chemical_potentials_from_elements_at_0_K_eV": {"La": -1.06, "Ba": -0.06}, "in_equilibrium_with": ["the phases into which the crystal would decompose, in its place", "solid BaO from the Materials Project", "solid Ba₂O from our own calculations", "solid BaLa₂O₄ from the Materials Project"]}}, "structure": {"cell": {"a": 6.717, "b": 11.636, "c": 6.706, "beta": 109.49}, "sites": [["Ba", "2a", 0, 0, 0], ["Ba", "4g", 0, 0.3355, 0], ["Ba", "4h", 0, 0.1672, 0.5], ["Sr", "2d", 0, 0.5, 0.5], ["O", "4i", 0.2611, 0, 0.7452], ["O", "8j", 0.2415, 0.3398, 0.7439]], "relaxed_in": "r²SCAN", "starting_structure": "a calculated one from the Alexandria database"}, "ground_state": {"method": "r²SCAN", "program": "our DFT code", "energy_above_hull_meV_per_atom": 13, "magnetic_order": "none"}, "notes_on_the_results": {"notes": ["Aligned by the mean electrostatic potential, HSE06's valence-band top lies 0.73 eV below r²SCAN's, and its conduction-band bottom 0.30 eV above r²SCAN's, whose gap is 2.45 eV with the supercell's settings. Unless it is said below, a deep level stays put while those edges move, so its depth changes by that edge's shift.", "The formation energies and levels are from single points in our DFT code with r²SCAN, at the same k-point, on the structures that VASP relaxed: the perfect cell's and the defect's at a charge of +1. The elements' energies are our DFT code's too, as the chemical potentials are. The structures, the spins, the orbitals that decide which states count and the band masses are VASP's. So are r²SCAN's own gap and band edges above.", "The level (+1/0) is shallow: no deeper state of its electron was found by a search that began in PBEsol, and a hydrogen-like model with a calculated band mass of 0.48 free-electron masses binds it by under 0.01 eV.", "At a charge of +1, it has 6 O at 2.48 to 2.51 Å, where Ba had 6 O at 2.71 to 2.85 Å.", "These energies put the crystal 13 meV per atom above its competing phases of other formulas, which is within the functional's error, so it is taken as level with them, which narrows the chemical potentials' range or fixes them.", "Where La has a partly filled d or f shell, its levels are less sure, since r²SCAN misplaces such a shell. At a charge of −1 the extra electrons spread widely from each of the search's usual starting structures that settled in PBEsol, whose conduction band lies too low. So four distorted starting structures were relaxed again at a k-point where that band lies 0.42 eV higher. None gave a settled structure with those electrons localised in the gap. A DX centre isn't ruled out.", "O₂ is taken as no richer than at 1000 K and 1 bar, and all else is at 0 K. With the Fermi level less than 3.38 eV above the valence-band top its energy is below zero, so it would form until it had pushed the Fermi level back.", "Only the nearest neighbours are listed, so longer bonds may be left out. HSE06 often makes so wide a gap too narrow, by a few tenths of an eV or, in the widest, by over 2 eV, so levels may lie further from one edge or both than is given, and one just inside the true gap may be missed. The edges' error also passes into the formation energies of charged states, and of those with a shallow or localised carrier."]}, "run_times": {"this_property": ["Our DFT code, r²SCAN single point, 3 runs: from 8 s (12 atoms, 36 k-points) to 27 s (48 atoms, 1 k-point, charged cell) on 4 vCPUs (Intel Xeon), summing to 59 s.", "Our DFT code, HSE06 single point with band energies (12 atoms, 36 k-points, bands at 1 k-point): 40 s on 16 vCPUs (AMD EPYC).", "Our DFT code, r²SCAN single point with band energies (12 atoms, 100 k-points, bands at 4 k-points): 15 s on 4 vCPUs (Intel Xeon Platinum 8124M).", "Our DFT code, r²SCAN DFPT Γ-point phonons, permittivity and Born charges with their ground state (12 atoms, 4×4×4 k-mesh, further k-points of its own for the field's response): 95 s on 4 vCPUs (Intel Xeon 6975P-C).", "pydefect, finite-size charge corrections, 11 runs: 2 s each on 4 vCPUs (AMD EPYC), summing to 22 s.", "Its runs, timed or not, include those on the perfect crystal, and any on an element, but not those behind its hull of competing phases."]}}